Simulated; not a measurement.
{"formula": "SrLaIn", "space_group": "P3m1", "property": "plasma frequency and Fermi velocity", "method": {"name": "r²SCAN", "program": "The DFT code and BoltzTraP2 26.3.1", "known_error": "In our tests on 28 metals, its plasma frequencies missed the measured ones by 13% in the median and were mostly too high, most of all in the magnets Fe and FeSn, at 1.7 and 2.6 times the measured."}, "notes": ["BoltzTraP2 interpolated the bands from 2206 irreducible k-points. The sums over the Fermi surface are at 300 K, without spin–orbit coupling. The plasma frequency is Drude's, unscreened. All electrons are taken to have one mean free path λ, which isn't calculated. Correlations that make electrons heavier are left out."], "caution": "Some of these results are doubtful; see the notes after them.", "structure": {"cell": {"a": 5.659, "c": 7.671}, "sites": [["Sr", "1a", 0, 0, 0], ["Sr", "1b", "1/3", "2/3", 0.245], ["La", "1a", 0, 0, 0.5026], ["La", "1c", "2/3", "1/3", 0.7292], ["In", "1b", "1/3", "2/3", 0.7481], ["In", "1c", "2/3", "1/3", 0.2786]], "relaxed_in": "r²SCAN", "starting_structure": "a calculated one from the Alexandria database"}, "values": {"plasma_frequency_eV": 0.94, "rms_fermi_velocity_1e5_m_per_s": 2.64, "resistivity_times_mean_free_path_1e-16_ohm_m2": 168, "lowest_plasma_frequency_eV": 0.67, "highest_plasma_frequency_eV": 1.05, "resistivity_times_mean_free_path_along_best_axis_1e-16_ohm_m2": 143, "resistivity_times_mean_free_path_along_worst_axis_1e-16_ohm_m2": 255}, "ground_state": {"method": "r²SCAN", "program": "dft", "energy_above_hull_meV_per_atom": 73, "magnetic_order": "none"}, "notes_on_the_results": {"notes": ["The plasma frequency is 1.05 eV in the ab plane and 0.67 along c, with a root mean square of 0.94. On their own k-mesh, these sums have 0.17 states per eV and atom at the Fermi level.", "The resistivity times λ is 143 × 10⁻¹⁶ Ω m² in the ab plane and 255 along c, with a harmonic mean of 168.", "In this method it has few carriers, whose number rests on a slight overlap of the bands, so these figures are only rough.", "The remaining notes are on the crystal's structure and ground state.", "The crystal lies 73 meV per atom above another structure of this formula, one from OQMD in space group Pnma."]}, "run_times": {"this_property": ["r²SCAN single point with band energies, 2 runs (6 atoms, 240 k-points): 30 s (bands at 50 k-points) and 49 s (bands at 131 k-points) on 4 vCPUs (Intel Xeon).", "r²SCAN single point with band energies, 7 runs (6 atoms, 240 k-points): from 13 s (bands at 315 k-points) to 41 s (bands at 2,206 k-points) on 16 vCPUs, summing to 2.6 min.", "BoltzTraP2, band interpolation and Boltzmann transport, 5 runs (6 atoms, 5 bands): from 4 s (50 irreducible k-points) to 43 s (2,206 irreducible k-points) on 4 vCPUs (AMD EPYC), summing to 65 s.", "Together these used 52 vCPU-minutes."]}}